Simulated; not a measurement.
{"formula": "NdMn2O5", "space_group": "Pbam", "property": "electronic permittivity and Born charges", "method": {"name": "HSE06 perturbation theory, with the ions held, on the structure from r²SCAN+U (U = 1.7 eV on Mn), in its magnetic order and averaged over that order's domains", "program": "our DFT code", "known_error": "In our tests of HSE06 on 15 magnetic insulators, beside four in which it gave no value or didn't finish, the electronic permittivity was typically 6% from the measured one, and no crystal's mean error was much over 10%, except in two compounds of Eu, whose values were 20 and 51% too high, but no tested crystal had 4f in the core."}, "notes": ["The indices and the reflectance, at normal incidence, hold well below the gap and above the vibrations, and the polarisability is by Clausius and Mossotti's relation. A single permittivity is a mean over directions, and the single index and the reflectance follow from the mean electronic permittivity. The principal indices are listed lowest first, and the birefringence is their spread.", "Tensors have x along a and y in the plane of a and b, and a Born tensor is that of the atom at its site's listed position, with a row for each direction of the field. An element's sites are numbered in the structure's order.", "The structure's stability wasn't tested in HSE06.", "The remaining notes are on the crystal's structure and ground state.", "Nd is calculated as trivalent, with its 4f electrons held in the core, so their moment and levels are left out. Its PAW file is pslibrary's, regenerated with an added f projector that was set by agreement with VASP.", "In our tests on oxides, the gap in r²SCAN with a U missed measured ones by 0.5 eV on average, and was about as often too wide as too narrow.", "r²SCAN+U can choose the wrong magnetic order, or give one to a crystal that really has none."], "caution": "Some of these results are doubtful; see the notes after them.", "values": {"electronic_permittivity": 5.28, "refractive_index": 2.3, "principal_refractive_indices": [2.1, 2.376, 2.405], "birefringence": 0.305, "reflectance_below_the_gap": 0.155, "electronic_polarisability_Å3_per_formula_unit": 13.1, "electronic_permittivity_tensor": [[4.41, 0, 0], [0, 5.65, 0], [0, 0, 5.78]], "born_charges_e": [{"site": "Nd", "mean": 4.11, "tensor": [[4.37, 0.63, 0], [0.36, 3.97, 0], [0, 0, 3.98]]}, {"site": "Mn1", "mean": 4.14, "tensor": [[2.39, -0.45, 0], [-0.65, 4.18, 0], [0, 0, 5.86]]}, {"site": "Mn2", "mean": 3.29, "tensor": [[2.4, 0.1, 0], [0.42, 4.29, 0], [0, 0, 3.16]]}, {"site": "O1", "mean": -2.38, "tensor": [[-1.61, -0.08, 0], [-0.23, -2.95, 0], [0, 0, -2.59]]}, {"site": "O2", "mean": -2.47, "tensor": [[-1.85, -0.13, 0], [-0.03, -2.13, 0], [0, 0, -3.42]]}, {"site": "O3", "mean": -2.13, "tensor": [[-2.21, -0.66, 0], [-0.69, -1.17, 0], [0, 0, -3.02]]}, {"site": "O4", "mean": -2.28, "tensor": [[-1.74, 0.34, 0.06], [0.39, -3.1, 0.67], [0.21, 0.47, -1.99]]}]}, "structure": {"cell": {"a": 7.518, "b": 8.65, "c": 5.728}, "sites": [["Nd", "4g", 0.1414, 0.3275, 0], ["Mn", "4e", 0, 0, 0.2577], ["Mn", "4h", 0.0888, 0.6492, 0.5], ["O", "4f", 0, 0.5, 0.2781], ["O", "4g", 0.1566, 0.0515, 0], ["O", "4h", 0.1515, 0.0626, 0.5], ["O", "8i", 0.0977, 0.7943, 0.2494]], "relaxed_in": "r²SCAN+U (U = 1.7 eV on Mn)", "starting_structure": "a measured one from the Crystallography Open Database"}, "ground_state": {"method": "r²SCAN+U", "program": "our DFT code", "energy_above_hull_meV_per_atom": 0, "magnetic_order_without_4f_moments": "antiferromagnetic"}, "notes_on_the_results": {"notes": ["The field's k-mesh was a little too coarse. So HSE06's response is corrected by half of the change that PBEsol+U shows from that mesh to a converged one, since HSE06's electronic permittivity changed by about that share in our tests. Uncorrected, the mean electronic permittivity is 5.26."]}, "run_times": {"this_property": ["Our DFT code, HSE06 single point (64 atoms, 9 k-points, spin-polarised): 29 min on 16 vCPUs (Intel Xeon).", "Our DFT code, HSE06 DFPT permittivity and Born charges with their ground state (64 atoms, 9 k-points, spin-polarised): 2.2 h on 32 vCPUs (Intel Xeon).", "Our DFT code, PBEsol+U single point, 2 runs (64 atoms, 12 k-points, spin-polarised): 5.1 to 5.7 min each on 4 vCPUs (AMD EPYC).", "Our DFT code, PBEsol+U single point (64 atoms, 60 k-points, spin-polarised): 3.2 min on 16 vCPUs (Intel Xeon).", "Our DFT code, PBEsol+U search for the lowest filling of the orbitals (64 atoms, 6 k-points, spin-polarised, light settings): 2.3 min on 4 vCPUs (AMD EPYC).", "Our DFT code, PBEsol+U single point with band energies, 2 runs (64 atoms, 60 k-points, spin-polarised): 9.6 min (bands at 34 k-points) and 10 min (bands at 23 k-points) on 16 vCPUs (Intel Xeon).", "Our DFT code, PBEsol+U DFPT permittivity and Born charges with their ground state (64 atoms, 9 k-points, spin-polarised): 23 min on 16 vCPUs (Intel Xeon).", "Our DFT code, PBEsol+U DFPT permittivity and Born charges with their ground state (64 atoms, 24 k-points, 96-point k-mesh for the field's response in a reduced basis, spin-polarised): 38 min on 32 vCPUs (Intel Xeon).", "Together these used 111 vCPU-hours."]}}